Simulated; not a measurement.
{"material": "amorphous Sb₃₃Ge₁₄Te₅₃", "nominal_atomic_percent": {"Ge": 14.0, "Sb": 33.0, "Te": 53.0}, "how_its_cells_were_made": "A learned potential (a NEP) cooled 6 melts of about 100 atoms (starting temperature 1200 K) at 0.7 to 6.3 K/ps, under 0.3 GPa, and another, PET-MAD, annealed them. VASP, in r²SCAN+rVV10 without spin, then relaxed each glass's atoms and volume at 0 K. The melts were cooled under a load, which was chosen to bring six trial glasses near their measured densities. So fast a quench leaves more disorder than a real glass has, and the composition may really crystallise or unmix.", "remarks": ["Some of these results are doubtful; see the notes after them."], "cell": "Number 3 of 5. One cell's values scatter about the glass's.", "atoms_in_the_cell": {"Ge": 14, "Sb": 34, "Te": 54}, "structure": {"method": "A learned potential's quench, last relaxed in r²SCAN+rVV10 by our DFT code.", "cubic_cell_side_angstrom": 15.143, "positions_angstrom": {"Ge": [[9.97, 4.75, 2.88], [4.31, 7.95, 12.27], [11.81, 2.65, 14.03], [10.89, 8.58, 5.01], [2.11, 5.93, 4.04], [1.7, 12.87, 9.61], [9.58, 3.75, 13.62], [14.7, 12.08, 2.72], [6.61, 6.31, 4.32], [3.83, 4.95, 9.82], [2.24, 9.45, 5.28], [9.44, 11.06, 7.64], [15.11, 9.48, 14.65], [10.25, 12.41, 14.05]], "Sb": [[0.91, 3.06, 0.22], [11.3, 4.55, 6.63], [2.76, 2.46, 2.41], [12.84, 2.41, 10.04], [4.87, 1.67, 5.68], [12.42, 9.54, 15.06], [9.58, 6.44, 13.56], [11.88, 4.95, 11.12], [6.54, 10.07, 4.34], [2.26, 14.23, 7.33], [2.0, 3.36, 8.61], [15.04, 0.35, 14.92], [13.55, 11.84, 11.51], [2.6, 6.02, 15.12], [8.7, 14.59, 11.53], [5.93, 1.52, 13.41], [11.16, 0.41, 6.69], [14.21, 6.05, 9.8], [2.1, 9.19, 11.27], [8.38, 14.54, 6.17], [7.59, 5.9, 10.99], [5.19, 7.88, 7.96], [10.58, 9.15, 9.19], [11.17, 12.03, 2.78], [7.25, 5.93, 0.17], [5.52, 12.03, 6.26], [13.48, 4.66, 13.57], [6.61, 2.42, 3.48], [13.56, 12.28, 6.74], [6.76, 13.28, 1.1], [2.19, 14.71, 13.21], [14.02, 3.93, 2.13], [7.45, 10.13, 13.41], [2.83, 12.48, 0.8]], "Te": [[4.32, 4.78, 2.06], [8.99, 11.69, 11.49], [3.21, 2.19, 12.86], [3.75, 11.75, 10.74], [14.02, 4.5, 7.44], [12.86, 13.8, 4.2], [0.36, 14.64, 11.07], [3.51, 10.37, 7.44], [4.18, 4.41, 6.15], [4.55, 12.54, 3.0], [4.91, 0.24, 0.63], [2.5, 7.16, 9.11], [1.08, 14.4, 2.15], [4.54, 5.32, 12.34], [15.01, 10.95, 9.19], [6.24, 8.79, 10.58], [14.63, 14.92, 7.29], [0.78, 3.38, 4.32], [9.01, 10.64, 0.59], [11.69, 2.49, 4.79], [6.17, 4.97, 8.56], [6.9, 1.37, 7.57], [0.5, 6.65, 1.86], [11.26, 12.78, 8.64], [7.11, 11.84, 8.62], [12.79, 12.46, 0.22], [12.31, 0.75, 12.3], [8.07, 3.25, 0.55], [12.55, 8.73, 7.24], [8.34, 0.21, 3.45], [9.54, 6.55, 8.9], [5.93, 14.75, 11.34], [11.96, 6.15, 4.28], [0.56, 3.95, 11.09], [0.55, 7.57, 5.74], [8.93, 14.85, 14.35], [12.04, 1.68, 1.26], [10.26, 2.14, 8.72], [5.5, 12.02, 14.01], [9.27, 11.51, 5.03], [3.32, 1.01, 9.2], [12.38, 9.3, 12.17], [4.13, 8.38, 3.81], [0.75, 11.47, 13.13], [12.74, 9.72, 3.26], [8.55, 7.14, 2.41], [1.47, 10.06, 1.62], [7.68, 8.11, 6.15], [8.3, 3.09, 11.44], [4.46, 8.35, 14.87], [1.18, 11.88, 4.99], [8.22, 4.2, 5.05], [11.85, 6.2, 0.25], [0.62, 7.38, 13.19]]}}, "density": {"method": "The volume that VASP's r²SCAN+rVV10 gave after the learned potential's quench.", "known_error": "It was about 4% under the measured density in 32 chalcogenide glasses and films.", "g_per_cm3": 5.76}, "thermal_conductivity": {"method": "Calculated by the harmonic theory of Allen and Feldman, in r²SCAN+rVV10 without spin, by our plane-wave PAW DFT code. That relaxed the cell's atoms again at its volume, to 0.003 eV/Å, and found its force constants by perturbation theory, at 300 eV and Γ. They were interpolated to 4×4×4 wavevectors, with the long-ranged forces of the Born charges. A mode's diffusivity sums its couplings to the others by the heat flux, and we gave that sum's delta function a Gaussian's standard deviation of 0.27 meV, which is four spacings of the lower half of the modes. The modes have Bose–Einstein statistics, and the structure is frozen at every temperature. Anharmonicity, the long free paths of sound waves, any electrons' heat and a film's interfaces are left out.", "known_error": "It usually reads low, and it failed its check on changes. For about 35 chalcogenide glasses and films at room temperature, it gave a median of about 0.75 of the measured value, and 0.6 to 1.15 for eight in ten. Most bulk selenides read about 0.7, as did Ge₂Sb₂Te₅, the best-measured film, while one laboratory's films and two Te-rich glasses mostly read high. It followed the changes among bulk Ge–Ga–Se glasses, but among like tellurides it did worse than assuming none. Other temperatures are unchecked, and many such glasses soften or crystallise below 600 K.", "at_300_k_w_per_m_k": 0.153, "along_x_y_and_z_at_300_k_w_per_m_k": [0.167, 0.132, 0.161], "by_temperature_w_per_m_k": {"100 K": 0.144, "150 K": 0.149, "200 K": 0.152, "250 K": 0.153, "300 K": 0.153, "400 K": 0.154, "500 K": 0.154, "600 K": 0.154}}, "dielectric_response": {"method": "Perturbation theory in r²SCAN+rVV10 by our DFT code, on one shifted k-point, with the ions' part from the harmonic modes at Γ. One soft mode can dominate that part in a cell.", "known_error": "These weren't checked against measurements, and defect levels in a quenched cell's gap can inflate them. In 99 chalcogenide cells the electronic constant was a median 6% above that of a method in VASP, and the static one 9%. In this cell, the program warned that the k-points may be too few for this response.", "electronic_dielectric_constant": 21.0, "static_dielectric_constant": 40.2, "mean_born_charges_e": {"Ge": 2.37, "Sb": 2.42, "Te": -2.14}}, "notes_on_the_results": {"remarks": ["3 of the 6 melts showed Bragg peaks at first, and ended amorphous only when cooled again, faster.", "1 of the 6 melts ended with crystallites or stacked layers, and is left out."]}, "run_times": ["r²SCAN+rVV10 relaxation, perturbation theory with a field and Allen–Feldman sums in our DFT code (102 atoms): 3,067 s on 16 vCPUs (AMD EPYC)."]}